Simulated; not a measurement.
{"formula": "InVSbO6", "space_group": "C2/c", "property": "magnetic ground state among collinear orders", "method": {"name": "r²SCAN+U (U = 1 eV on V)", "program": "dft", "known_error": "On oxides and halides with a U in our tests, it told rightly whether a magnet has a net moment or is an antiferromagnet in 158 of 184, missed measured ordered moments by 0.3 μB on average, and gave an order to 10 of 11 that really have none. Its competing phases and elements may have used one too. Put on one zero, their energies agreed within 0.13 meV per atom in nine of ten, but about one magnetic run in fifty ended in another state."}, "notes": ["The moments are spins alone, and a site's is that within a sphere whose radius is about 0.4 of its atom's shortest bond.", "The values with spin–orbit coupling rest on a further run, with no atom moved and the spins started along c. All the others leave it out.", "A U can give moments to a compound with one d electron that really has none, as it does the metal SrVO₃, and VO₂, whose ions really pair.", "With a U, an order of the d orbitals can distort a crystal far more than it really does."], "caution": "Some of these results are doubtful; see the notes after them.", "structure": {"cell": {"a": 5.045, "b": 8.99, "c": 9.161, "beta": 90.78}, "sites": [["In", "4a", 0, 0, 0], ["V", "4e", 0, 0.3369, 0.25], ["Sb", "4e", 0, 0.6628, 0.25], ["O", "8f", 0.144, 0.4945, 0.1349], ["O", "8f", 0.1727, 0.1744, 0.1332], ["O", "8f", 0.1871, 0.1798, 0.6366]], "relaxed_in": "r²SCAN+U (U = 1 eV on V)", "starting_structure": "a calculated one from the Alexandria database"}, "values": {"magnetic_order": "ferromagnetic", "kind_of_order_is_decided_in_this_method": false, "net_moment_μB_per_formula_unit": 1.0, "magnetisation_T": 0.11, "site_moments_μB": {"V": 0.81}, "with_spin_orbit": {"sizes_of_spin_moments_μB": {"V": 0.81}, "net_spin_moment_μB_per_formula_unit": 1.0}, "without_it_on_the_same_k_points": {"sizes_of_spin_moments_μB": {"V": 0.81}, "net_spin_moment_μB_per_formula_unit": 1.0}, "list_of_orders": [{"order": "parallel spins", "energy_meV_per_magnetic_atom": 0}, {"order": "spins opposed in none of the V–V pairs at 5.05 Å, half at 5.43 Å and half at 5.49 Å", "energy_meV_per_magnetic_atom": 0.5}, {"order": "spins opposed in none of the V–V pairs at 5.05 Å, all at 5.43 Å and all at 5.49 Å", "energy_meV_per_magnetic_atom": 0.9}, {"order": "spins opposed in all of the V–V pairs at 5.05 Å, 1/4 at 5.43 Å and half at 5.49 Å", "energy_meV_per_magnetic_atom": 3.5}]}, "ground_state": {"method": "r²SCAN+U", "program": "dft", "energy_above_hull_meV_per_atom": 52}, "notes_on_the_results": {"notes": ["By their coarse meshes of k-points, the list's energies can be several meV off.", "The crystal's relaxation began in space group P-31c with 18 atoms in the primitive cell, and didn't keep that symmetry.", "The magnetic order is undecided, since the lowest states are too close to rank with confidence. One of them has opposed spins and no net moment, and the values are for another.", "This is the lowest state found from 11 collinear starts. The list's distances and energies, per V, are from rougher runs with fewer k-points, on the structure relaxed from parallel spins. With the full k-points, and relaxed only where that promised a gain, the best other state lies 0.5 meV per V higher. The gap depends on the order: in r²SCAN+U and on the same k-points, another state, with opposed spins and no net moment, has a gap that is 0.10 eV wider. The list leaves out further states, from +3.5 up.", "The electrons with a U may settle in several states, and this is the lowest that a search found in this cell. The orbitals with a U have less symmetry than the starting structure, and the atoms were free to follow. A run that starts from free atoms' orbitals, with high parallel spins, ends instead in a metal. That lies 19 meV per atom above the lowest state that a search of the orbitals finds, with both on a starting guess that a learned potential had relaxed and DFT hadn't."]}}